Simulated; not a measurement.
{"formula": "HfZrAl2", "space_group": "P4/mmm", "property": "optical response and colour of a metal", "method": {"name": "r²SCAN", "program": "dft", "known_error": "In our tests on 21 metals, its reflectance near 633 nm missed the measured one by 4 percentage points in the median, but by 19 to 28 in copper, TiN and AuAl₂, and in an earlier test by 38 in VN."}, "notes": ["The spectrum is that of independent particles, without local fields or spin–orbit coupling. The free electrons' damping isn't calculated, but taken as 0.1 eV. The transitions between bands are smeared by 0.1 eV, and their lifetimes, which would smooth peaks and dips, are left out.", "A reflectance is a flat surface's at normal incidence, and the colour is that of its mirror reflection in daylight. They and ε are means over polarisations. The film is free-standing and has that mean ε, and the sunlight is AM1.5G. The sphere is far smaller than the wavelength, and a value for a range is a mean over photon energy.", "The lowest plasmon is taken as the first energy at which ε₁ rises through zero with an ε₂ under 2, or under 5 if that zero is sharp. The strongest peak of energy loss can lie far higher. Over 8 eV ε₁ often grazes zero, so the plasmon can be many eV wide, and another zero could have counted. Its energy hasn't been tested against measurement."], "values": {"unscreened_plasma_energy_of_free_electrons_eV": 5.23, "least_unscreened_plasma_energy_over_polarisations_eV": 4.85, "polarisation_of_plasmon_and_onset": "across c", "lowest_plasmon_eV": 16.65, "interband_onset_eV": null, "reflectance_percent": {"450 nm": 46, "550 nm": 47, "633 nm": 50, "650 nm": 50}, "permittivity_at_633_nm": {"ε1": 0.74, "ε2": 16}, "interband_ε2": {"0.5 eV": 51, "0.75 eV": 37, "1 eV": 22, "1.25 eV": 17, "1.5 eV": 17, "2 eV": 16, "3 eV": 14, "5 eV": 9.9}, "colour_CIELAB": {"L*": 75, "a*": 2, "b*": 2, "C*": 2}, "sunlight_absorbed_by_an_opaque_piece_percent": 43, "daylight_through_a_10_nm_film_percent": 29, "width_of_hyperbolic_range_eV": 0.0, "absorption_of_a_small_sphere_in_water_um2_per_um3": {"400 to 700 nm": 16, "700 to 1350 nm": 7.1}, "mean_interband_ε2_from_800_to_2500_nm": 26}, "structure": {"cell": {"a": 4.259, "c": 4.169}, "sites": [["Hf", "1a", 0, 0, 0], ["Zr", "1c", 0.5, 0.5, 0], ["Al", "2e", 0, 0.5, 0.5]], "relaxed_in": "r²SCAN", "starting_structure": "a calculated one from the Alexandria database"}, "ground_state": {"method": "r²SCAN", "program": "dft", "energy_above_hull_meV_per_atom": 82, "magnetic_order": "none"}, "notes_on_the_results": {"notes": ["The free electrons' plasma energy is 5.23 eV (5.4 across c and 4.9 along c). The plasmon is given for light polarised across c, where the crystal conducts best. That polarisation's ε₁ first rises through zero at 1.76 eV, but with an ε₂ of 18 that is too damped to count as a plasmon. The lowest zero that is sharp, or has little loss, is the plasmon at 16.65 eV.", "For light polarised across c, the ε₂ of the transitions between bands is already over 1 at 0.3 eV, the lowest energy that is looked at, so no onset is given. A clear window, in which it stays under 1 just above the plasmon, is looked for only where the plasmon lies under 5 eV.", "At 633 nm, depending on the polarisation, it reflects 50% across c and 48% along c, a contrast of 2 points.", "The absorption of a small sphere of it in water has no strong, clear peak between 0.5 and 5 eV, but rises to 53 μm² per μm³ by 5 eV. The sphere's plasmon needs ε₁ near −3.5 and a small ε₂.", "From 3.05 eV to 3.93 eV, ε₁ is negative for one polarisation and positive for another, and that is the widest of several such stretches. But to count as hyperbolic it has to be larger in size than ε₂ in both, and no such range is 0.05 eV wide. Within that stretch it comes nearest at 3.48 eV, where ε is 1.9 + 15i across c and −0.83 + 11i along c.", "The remaining notes are on the crystal's structure and ground state.", "Another structure of this formula, one from Alexandria in space group Amm2, lies 49 meV per atom below the crystal."]}, "run_times": {"this_property": ["r²SCAN single point with independent-particle optics (4 atoms, 768 k-points, 384-point k-mesh for the optics, 57 bands, k·p interpolation between the k-points): 29 s on 4 vCPUs (Intel Xeon)."]}}